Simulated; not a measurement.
{"material": "YIr₂ on AlGaN₂(000-1)", "family": "contacts to nitride semiconductors", "design": {"semiconductor": "AlGaN2", "face": "(000-1)", "contact": "YIr2"}, "name": "YIr₂ on AlGaN₂(000-1)", "semiconductor": "AlGaN2", "semiconductor_face": "(000-1)", "contact": "YIr2", "contact_structure": "relaxed from COD 2310885", "contact_space_group": "Fd-3m", "spin": "none, so any magnetic order is left out", "terminating_element": null, "segregated_element": null, "method": "Periodic cells of alternating semiconductor and contact, each with two interfaces and its own orientation of the contact, which takes the strain. The learned potential PET-MAD chose each cell's endings and arrangement. Our DFT code then relaxed all but the semiconductor's middle in r²SCAN (PAW, 480 eV). A barrier joins r²SCAN's Fermi level to the bulk's HSE06 band edges through the electrostatic potential in that middle, with spin–orbit coupling in the valence edge. It is the named face's, and the interface energy is the mean of that face's and the opposite one's. The interface energy is against the bulk semiconductor and the strained contact, whose strain energy is the learned potential's, at the chemical potentials given, which are in the middle of any range that is left free, and against the pure element for any added atoms. That with no reservoir has each cell at the potentials that favour it least, of those that the two crystals allow with the difference between the two mixed elements held as given. A relaxation has settled once its forces are under 0.12 eV/Å and the next step promises under 0.03 eV, or once they are under 0.35 eV/Å and two steps have gained under 0.03 eV.", "check_against_measurements": {"summary": "This method failed its comparison with measurements on such contacts. Against published electron barriers of 13 contacts on GaN and AlN, it was 1.16 eV off (root mean square), though studies of n-type and p-type layers differ by more than that among themselves. Within one study, the difference between two contacts was 1.00 eV off, which is worse than the 0.42 eV of predicting none. AlGaN₂, BN, most compounds and interface energies are unchecked. That comparison came before the search was made to favour stoichiometric faces, and a rerun of most of its cases was still worse than predicting none. The calculated gaps of GaN and AlN are 3.15 and 5.61 eV, against a measured 3.43 (Liu et al., MRS Proceedings) and 6.02 (Physical Review B 82, 075208, 2010). So these values are this method's, and aren't known to be a real contact's.", "properties": {}}, "notes": ["with one cell, the barrier is that of the arrangement found, and another search could give a different one", "across this face the ordered alloy is a stack of pure planes, and each face is tried with only three of its four endings, so which parent compound's layer the contact meets, and a surplus of up to a plane, needn't be a preference", "on this polar face the barrier is rough, as the potential's slope in the semiconductor's middle is followed in a straight line to the face", "every interface is clean and at 0 K; the search lets the outer 3 to 4 Å of each crystal mix, which for a reactive metal can take up most or all of the contact, as that may be only 11 Å thick", "the search is short and can miss the lowest arrangement, and the barriers have no image lowering or band bending", "the k-mesh is shifted to leave out the zone's centre, so states at a band's very edge aren't sampled; a negative barrier means that the Fermi level lies in the band, and its size is rough", "VASP supplied the band edges' small steps from the k-mesh to the true extrema, and the spin–orbit shift", "the two mixed elements' chemical potentials differ as the energies of formation of AlN and GaN do, or as nearly as the contact allows", "in choosing the cells, any more or less N than a stoichiometric face has was priced at whichever end of the semiconductor's range of chemical potentials favours it least", "AlGaN₂ is an ordered crystal, which stands for the alloy with equal parts", "the search could add or remove outer atoms, so the element that meets the contact needn't be the one that usually ends this face"], "electron_barrier_eV": 0.82, "hole_barrier_eV": 3.36, "hse06_band_gap_eV": 4.18, "interface_energy_J_per_m2": 1.3, "interface_energy_with_no_reservoir_J_per_m2": 2.33, "values_are": "means over the cells", "cells_without_a_result": 0, "barrier_standard_error_eV": 0.27, "barrier_standard_error_is": "from the 0.27 eV by which such a contact's cells usually scatter", "chemical_potentials_against_the_elements_eV": {"Al": -2.6, "Ga": -0.65, "N": -0.65, "Y": -1.33, "Ir": -0.66}, "cells": [{"contact_face": "(111)", "contact_strains_percent": [2.2, 2.2], "area_angstrom2": 25.7, "formula": "Al12Ga12Ir12N25Y8", "electron_barrier_eV": 0.82, "hole_barrier_eV": 3.36, "interface_energy_J_per_m2": 1.3, "rough_electron_barrier_at_the_opposite_face_eV": 2.16, "k_mesh": [6, 6, 1], "largest_force_eV_per_angstrom": 0.104, "relaxation_settled": true, "thickest_mixed_layer_angstrom": 0.0, "contact_atoms": 20, "contact_atoms_over_3.6_angstrom_from_the_semiconductors": 14, "structure_from_the_learned_potential": {"lattice_angstrom": [[4.718, 2.724, 0.0], [-4.718, 2.724, 0.0], [-1.266, -0.746, 35.806]], "species": ["Ir", "Ir", "Ir", "Y", "Ir", "Y", "N", "Ga", "Ga", "N", "N", "N", "Ga", "Al", "Al", "Al", "N", "N", "N", "Ga", "Ga", "Ga", "N", "N", "N", "Al", "Al", "Al", "N", "N", "N", "Ga", "Ga", "Ga", "N", "N", "N", "Al", "Al", "Al", "N", "N", "N", "Ga", "Ga", "Ga", "N", "N", "N", "Al", "Al", "Al", "N", "N", "N", "Y", "Y", "Ir", "Ir", "Ir", "Y", "Ir", "Y", "Ir", "Ir", "Ir", "Y", "Ir", "Y"], "cartesian_positions_angstrom": [[-0.367, 2.578, -12.79], [-2.652, 3.934, -12.739], [2.041, 3.946, -12.743], [-0.257, 5.342, -11.194], [-1.918, 2.462, -10.462], [1.306, 2.672, -10.181], [-0.584, 3.806, -9.663], [-1.516, 1.029, -8.089], [-0.136, 3.69, -7.807], [1.573, 2.692, -7.508], [4.694, 2.785, -7.265], [-1.59, 2.69, -7.121], [-3.09, 3.437, -8.008], [-1.582, 2.71, -5.292], [-0.005, 0.024, -5.369], [1.586, 2.713, -5.465], [-3.154, 3.651, -4.807], [-1.591, 0.884, -4.802], [0.022, 3.632, -4.84], [-3.145, 3.632, -2.846], [-1.573, 0.908, -2.846], [0.0, 3.632, -2.846], [-1.573, 2.724, -2.178], [0.0, 0.0, -2.178], [1.573, 2.724, -2.178], [-1.573, 2.724, -0.286], [0.0, 0.0, -0.286], [1.573, 2.724, -0.286], [-3.145, 3.632, 0.286], [-1.573, 0.908, 0.286], [0.0, 3.632, 0.286], [-3.145, 3.632, 2.252], [-1.573, 0.908, 2.252], [0.0, 3.632, 2.252], [-1.573, 2.724, 2.919], [0.0, 0.0, 2.919], [1.573, 2.724, 2.919], [-1.572, 2.725, 4.803], [0.001, -0.0, 4.803], [1.575, 2.724, 4.803], [-3.147, 3.631, 5.394], [-1.573, 0.91, 5.394], [0.002, 3.631, 5.394], [0.006, 3.633, 7.34], [-1.575, 0.915, 7.34], [-3.149, 3.628, 7.34], [1.58, 2.717, 8.028], [-1.57, 2.736, 8.028], [4.707, 2.723, 8.028], [1.592, 2.658, 9.892], [-1.522, 2.777, 9.893], [4.651, 2.744, 9.893], [-1.584, 0.968, 10.575], [0.055, 3.615, 10.576], [-3.191, 3.596, 10.577], [1.575, 4.539, 12.097], [0.002, 1.813, 12.88], [2.366, 3.19, 14.514], [-2.362, 3.182, 14.513], [0.009, 4.536, 14.525], [0.002, 1.821, 16.135], [3.145, 1.818, 16.62], [-3.143, 1.82, 17.16], [-0.791, 3.18, 18.755], [-0.786, 0.46, 18.752], [1.567, 1.821, 18.759], [-3.16, 1.819, 20.389], [-0.012, 1.811, 20.923], [3.132, 1.818, 21.402]]}, "structure_relaxed_in_r2scan": {"lattice_angstrom": [[4.718, 2.724, 0.0], [-4.718, 2.724, 0.0], [-1.27, -0.738, 35.754]], "species": ["Ir", "Ir", "Ir", "Y", "Ir", "Y", "N", "Ga", "Ga", "N", "N", "N", "Ga", "Al", "Al", "Al", "N", "N", "N", "Ga", "Ga", "Ga", "N", "N", "N", "Al", "Al", "Al", "N", "N", "N", "Ga", "Ga", "Ga", "N", "N", "N", "Al", "Al", "Al", "N", "N", "N", "Ga", "Ga", "Ga", "N", "N", "N", "Al", "Al", "Al", "N", "N", "N", "Y", "Y", "Ir", "Ir", "Ir", "Y", "Ir", "Y", "Ir", "Ir", "Ir", "Y", "Ir", "Y"], "cartesian_positions_angstrom": [[-0.382, 2.549, -12.794], [-2.688, 3.9, -12.733], [2.034, 3.932, -12.757], [-0.286, 5.339, -11.178], [-1.943, 2.489, -10.503], [1.294, 2.689, -10.191], [-0.564, 3.803, -9.653], [-1.518, 1.03, -8.096], [-0.13, 3.694, -7.8], [1.572, 2.695, -7.496], [4.696, 2.787, -7.245], [-1.595, 2.699, -7.128], [-3.099, 3.433, -8.047], [-1.584, 2.713, -5.305], [-0.002, 0.026, -5.37], [1.586, 2.711, -5.475], [-3.152, 3.653, -4.794], [-1.59, 0.888, -4.793], [0.023, 3.633, -4.823], [-3.145, 3.632, -2.846], [-1.573, 0.908, -2.846], [0.0, 3.632, -2.846], [-1.573, 2.724, -2.178], [0.0, 0.0, -2.178], [1.573, 2.724, -2.178], [-1.573, 2.724, -0.286], [0.0, 0.0, -0.286], [1.573, 2.724, -0.286], [-3.145, 3.632, 0.286], [-1.573, 0.908, 0.286], [0.0, 3.632, 0.286], [-3.145, 3.632, 2.252], [-1.573, 0.908, 2.252], [0.0, 3.632, 2.252], [-1.573, 2.724, 2.919], [0.0, 0.0, 2.919], [1.573, 2.724, 2.919], [-1.571, 2.724, 4.806], [0.001, 0.0, 4.806], [1.574, 2.724, 4.806], [-3.145, 3.631, 5.391], [-1.572, 0.91, 5.391], [0.003, 3.632, 5.391], [0.009, 3.632, 7.345], [-1.574, 0.914, 7.345], [-3.147, 3.626, 7.345], [1.582, 2.715, 8.015], [-1.566, 2.736, 8.015], [4.709, 2.723, 8.016], [1.592, 2.66, 9.899], [-1.521, 2.77, 9.898], [4.658, 2.743, 9.899], [-1.583, 0.964, 10.548], [0.058, 3.616, 10.55], [-3.183, 3.594, 10.55], [1.579, 4.542, 12.116], [0.008, 1.82, 12.961], [2.39, 3.185, 14.514], [-2.366, 3.204, 14.513], [-0.015, 4.524, 14.511], [-0.009, 1.821, 16.141], [3.14, 1.821, 16.612], [-3.15, 1.822, 17.12], [-0.812, 3.174, 18.737], [-0.794, 0.454, 18.739], [1.553, 1.829, 18.733], [-3.194, 1.802, 20.345], [-0.048, 1.803, 20.907], [3.097, 1.795, 21.362]]}}], "notes_on_the_results": {"notes": ["the search could add or remove atoms at the chemical potentials given, as if from a reservoir, and the interface energy includes what that gained; had the two crystals been their only source, with pure elements left over or the alloy's proportions shifted, the same cells would give 2.33 J/m², or less if those elements reacted in turn"]}, "run_times": ["structure search with the learned potential PET-MAD (69 atoms): 435 s on 16 vCPUs (AMD EPYC).", "r²SCAN relaxation in our DFT code (69 atoms): 154 s on 16 vCPUs (AMD EPYC).", "r²SCAN single point in our DFT code (69 atoms): 144 s on 16 vCPUs (AMD EPYC)."]}